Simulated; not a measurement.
{"film": "amorphous In–Ga–Zn oxide (In:Ga:Zn = 3:1:1)", "defect": "a proton", "series": "Protons in whole cells of amorphous In–Ga–Zn oxides, from film to film", "method": "Plane-wave PAW DFT in our DFT code, at the one k-point (¼, ¼, ¼) and at the film's own fixed lattice. r²SCAN found the structures, with the middle of a smooth cutoff at 330 eV in the searches and then at 540 eV. HSE06, DD-PBE0 and HISS are single points at those structures, at 510 eV. DD-PBE0 has 1/ε∞ = 0.26 of exact exchange, by the film's calculated ε∞, and HISS is a double range-separated hybrid. An even number of electrons was relaxed without spin, and then tested for a lower magnetic state in r²SCAN, but not in the hybrids. \"HSE06, relaxed\" has each structure converged again in HSE06. The search alone was at the k-point (½, ½, ½). A site is named by the metals about its O in the perfect film. The proton was relaxed from three starts on every O, and from more on the lower ones, with no anneal of the film. The hydride was relaxed in holes throughout the cell, and again about the lowest. A minimum or a hop wasn't kept if its atoms that move over 0.5 Å are 20 or more, and form a chain across the cell, and so join their own images. A glass can relax for good when it's disturbed. So at low or limiting minima the defect was undone and the film relaxed, and any gain of over 0.05 eV was added back there, and at each minimum that is nearer to that film than to the first. That test can miss a gain, so a low site may still owe some of its depth to one. It can also find a gain that a form hadn't taken, which puts that form too high. At −1, H was also searched throughout the cell as a hydroxyl beside two electrons that metals trap, mostly by drawing two metals together as the O between them made way. That search was at (¼, ¼, ¼), and passed over any form whose undoing left the glass itself lower. Each such form has its own correction for images. It had no hops, so how fast it arises is unknown. Hops between those minima were then tried in rounds, the likeliest to carry the flow first, by nudged elastic bands or from guessed saddles, and each saddle was converged and relaxed down both sides. It gets the lesser of their gains, and lies no lower than either. A converged elastic band also joins its own ends, at its top, and a low one that failed to was run longer, with twice the images. A band can step over a narrow saddle or a gain, or pass through a minimum or a hop that spans the cell, and so may join its ends too low. The search paired only minima whose O lie within 3.5 Å in the perfect film, and tried at most two hops between two O. But the film can shift two O together, so a last stage also allowed pairs whose O lie further apart, and any hop that was guessed to be low. It tried those that were likely to lower the way across, in up to six rounds. The long-range barrier is the top of the lowest way that was found from a site to its own periodic image, over the cell's lowest site, without the zero-point energy. The diffusivity D is that of one defect in equilibrium on the whole periodic network, as the mean of three axes. The search aims at the lowest way in any direction, so D is often that of one channel, which repeats from cell to cell. Rates are from harmonic transition-state theory with quantum modes and no thermal expansion, times Skodje and Truhlar's tunnelling factor for a parabolic barrier. A prefactor is one saddle's rate divided by exp(−barrier/kT), so it includes the zero-point energy, which the barrier leaves out. Every method's rate has r²SCAN's prefactor, in which any other mode within 15 cm⁻¹ of zero counts as 15. The modes are the whole cell's, at the search's settings. A site's share of the time includes its vibrations' free energy, and a rate from the lowest site counts only for that site's share. Only the sites and saddles that matter most were converged at 540 eV, and have their own hybrids and modes. The rest keep the search's energies, moved as those moved on average, though a hybrid can reorder them by a few tenths of an eV. A linear fit of ours, of the hybrids' energies to interatomic distances, then picked any further minima of charge +1 that a hybrid might put under the lowest, and up to three of those were converged too. One was passed over if it lay in another relaxed film, or if its own or a neighbour's undoing showed a gain in r²SCAN, or by that fit one of over half its depth in a hybrid. No value is the fit's. It also picked saddles to converge, where their assumed heights made a hybrid's way across seem too low or too high. A step's free energy is never taken as lower than that of either end. Where unconverged minima more than halved D in that way, the weightiest were converged too. A missed hop would make D too low, and a missed deeper site too high. A real film also has rarer and deeper sites than one cell, and other defects that trap, so fewer defects should move more slowly there. A formation energy has the Fermi level at the same method's conduction edge, with the atoms at rest, counts O from ½O₂ and H from ½H₂, and has Kumagai and Oba's correction for a charge's images, as the mean over the cell's converged structures at that charge. The level is the Fermi level at which the lowest forms that were found at the two charges tie, wherever they lie in the cell. It's counted from that edge, so one in the gap is negative. D at the edge is for the Fermi level at the conduction edge, if the proton freely becomes the cell's lowest hydride or, where that was searched, its lowest hydroxyl beside two trapped electrons, which are assumed not to move. It counts H's own three modes in each. A hydride can in fact hop, which may raise it by several decades where the (+1/−1) level is in the gap, while a lower form at −1 would lower it. In, Ga and Zn count as bonded to O within 2.65, 2.35 and 2.5 Å, and to H within 2.45, 2.2 and 2.25. A bond to O is broken or made if it passes that by 0.15 Å on both sides.", "film's_making": "The film is modelled by 8 cubic, periodic and stoichiometric cells of 168 atoms, with no surface and no hydrogen of their own. A learned potential cooled each from a melt, at 10 K/ps from 1,900 to 700 K, at no pressure. r²SCAN relaxed the cells to zero pressure, though a cube keeps a shear stress of about 1 GPa, and aged them: it put a vacancy (neutral, and +2) or a proton at each O, or a hydride beside each metal atom, relaxed, undid that and relaxed again, and kept any form that was over 0.04 eV lower with no O–O or metal–metal bond. A wider search can still find lower ones. A sputtered or ALD film isn't made so, and its structure may differ.", "known_errors": "In six cells of different compositions, r²SCAN's search went on with more starts at every O and about 70% more hops, but within its limits on which minima it pairs. That moved the barrier by at most 0.04 eV (3%), and D at 300 °C by at most 0.4 of a decade. An anneal by a learned potential, of 32 ps at up to 900 K, then led to a deeper site in two, by 0.12 and 0.18 eV (9 and 15% of the barrier, and about a decade in D), or in all six, by up to 0.5, if changes that span the cell count. In 14 cells the lowest site and the two weightiest saddles were converged again in a cell eight times as large, in r²SCAN at the lower cutoff and with no new search. The heights of 27 saddles moved by 0.12 eV (root mean square; 9% of the mean barrier), and by up to 0.3, while 1 didn't converge. None of those cells was of lowered density. Some of a site's depth in a hybrid may be a gain of the film's that r²SCAN lacks. The remaining tests were of single hops in such films. At the full cutoff and with opposite finite differences, 12 hops' r²SCAN prefactors moved by 0.08 of a decade (root mean square; 20%), but the harmonic approximation itself wasn't tested. At the same structures, 31 r²SCAN barriers differed in VASP by 0.05 eV (root mean square; 6%). Against the RPA at the same structures, 36 barriers of defects with H were on average 12% lower in r²SCAN, and 7 to 8% in HSE06 and DD-PBE0, while HISS's scattered by 12%. For 24 of bare vacancies, the root mean square difference was 5% in HSE06 and DD-PBE0, 10% in r²SCAN and 14% in HISS.", "lab_check": "For H⁺ in crystalline In₂O₃, HSE06's diffusivity at 450 °C was 6 times the measured one, within our bar of 30 times, but its activation energy was 44% (0.21 eV) too high, which misses our bar of 25%. In amorphous InGaZnO₄, HSE06's diffusivity (a geometric mean of eight cells) was off from four measured ones by a factor of 12 (from the logarithms' root mean square), within the bar of 30, being about 12 times too low at 100 °C and 19 times too high at 400. Its activation energy was 54% (0.44 eV) over the slope through those four, which misses the bar of 25%, and the other methods' were 46 to 68% over. The search was widened after the first comparison, in which HSE06 had a factor of 14 and 61%. The four are from one study, by way of a later paper's figure, of films rich in H whose ratio we took to be 1:1:1, and don't lie on one line: deuterium's slope up to 200 °C is 0.89 eV, and H's from 300 °C is 1.29. In crystalline ZnO, where we set no bar as measured slopes disagree, HSE06's diffusivity at 300 °C was about 85 times two measured ones, which traps may lower. Models of films' anneals and transistors' drift that were built on like calculations have missed their tests against measurements.", "cell": {"name": "cell 5", "atoms": "In42 Ga14 Zn14 O98", "side_Å": 13.07, "film's_density_g/cm³": 6.27, "defects_per_cm³": "4e+20"}, "search": "438 relaxations and 365 tried hops (5 of them in the last stage) gave 314 minima and 324 saddles that were kept. Of those, 6 sites and 11 tops were converged at 540 eV and kept, which in r²SCAN at 300 °C have 97% of the defect's time and 86% of the resistance. The main ones are given.", "lowest_sites": [{"site": "O 87 (In2Ga)", "hydrogen": [{"nearest_O_Å": 1.015, "next_O_Å": 1.58, "between_those_O_Å": 2.58, "nearest_O's_metals": "Ga at 2.05 Å (5 O), In at 2.22 Å (6 O), In at 2.46 Å (6 O)", "Bader_charge_e": 0.63}], "film's_change": {"furthest_move": "O by 0.29 Å"}, "over_the_lowest_eV": {"r²SCAN": 0.0, "HSE06": 0.0, "DD-PBE0": 0.0, "HISS": 0.0, "HSE06, relaxed": 0.0}, "share_of_the_defect's_time_in_r²SCAN": {"100 °C": "87%", "400 °C": "53%"}}, {"site": "O 70 (In2Zn)", "hydrogen": [{"nearest_O_Å": 0.973, "next_O_Å": 2.1, "between_those_O_Å": 2.71, "nearest_O's_metals": "Zn at 1.98 Å (4 O), In at 2.10 Å (5 O)", "Bader_charge_e": 0.6}], "film's_change": {"furthest_move": "O by 0.54 Å", "move_over_0.5_Å": "1 O", "bonds_made": "1 In–O"}, "over_the_lowest_eV": {"r²SCAN": 0.06, "HSE06": 0.05, "DD-PBE0": 0.05, "HISS": 0.02, "HSE06, relaxed": 0.06}, "share_of_the_defect's_time_in_r²SCAN": {"100 °C": "6%", "400 °C": "11%"}}], "lowest_way_across_in_r²SCAN": {"steps": 11, "sites": "O 140 (InZn2), O 123 (In3), O 76 (InGaZn), O 144 (In2Zn), O 72 (In3), O 114 (In3), O 85 (In3Zn), O 140 (InZn2)"}, "limiting_steps": [{"step": "the proton turns on its O", "top": "a saddle", "sites": ["In3"], "H_moves_Å": 2.98, "film's_change": {"furthest_move": "O by 1.34 Å", "move_over_0.5_Å": "1 O"}, "hydrogen": [{"nearest_O_Å": 0.974, "next_O_Å": 1.87, "between_those_O_Å": 2.64, "nearest_O's_metals": "In at 2.11 Å (5 O), In at 2.14 Å (6 O)", "Bader_charge_e": 0.57}], "atoms_within_3.5_Å_of_the_moving_H_xyz": "H 0.00 0.00 0.00; O -0.05 0.57 0.79; O 1.31 -1.16 -0.66; Zn 0.63 0.26 -2.13; In 0.92 -1.06 1.77; In -1.21 2.08 -0.13; O -1.17 1.09 -2.02; O -2.78 -1.12 -0.09; O 1.88 1.63 -1.91; O -0.51 -2.47 1.98", "imaginary_wavenumber_cm⁻¹": 267, "over_the_lowest_site_eV": {"r²SCAN": 1.09, "HSE06": 1.09, "DD-PBE0": 1.09, "HISS": 1.06, "HSE06, relaxed": 1.09}, "prefactor_from_r²SCAN's_lowest_site_THz": {"100 °C": 17.0, "200 °C": 19.0, "300 °C": 21.0, "400 °C": 22.0}, "share_of_the_network's_resistance_in_r²SCAN": {"100 °C": "77%", "400 °C": "40%"}}, {"step": "the proton moves to another O", "top": "a saddle", "sites": ["In3Zn", "InZn2"], "H_moves_Å": 1.83, "film's_change": {"furthest_move": "O by 0.32 Å"}, "hydrogen": [{"nearest_O_Å": 1.256, "next_O_Å": 1.31, "between_those_O_Å": 2.56, "nearest_O's_metals": "Zn at 1.95 Å (4 O), Zn at 2.11 Å (4 O), In at 2.24 Å (6 O)", "Bader_charge_e": 0.6}], "atoms_within_3.5_Å_of_the_moving_H_xyz": "H 0.00 0.00 0.00; O -0.93 0.78 0.34; O 0.85 -0.95 -0.30; Zn -2.07 -0.75 0.73; In 0.84 -2.01 1.73; O -1.80 -1.99 -0.80; O 1.24 -0.18 2.58; In -1.61 2.23 -1.21; In 2.62 -0.32 -1.55; In 0.36 -2.59 -1.70; O -1.27 -2.25 1.76; O -1.97 0.50 -2.42; O 2.93 1.19 -0.06; Zn -1.55 2.18 1.79; In 2.37 1.44 2.07; Ga -2.15 -1.28 -2.41", "imaginary_wavenumber_cm⁻¹": 1365, "over_the_lowest_site_eV": {"r²SCAN": 1.27, "HSE06": 1.44, "DD-PBE0": 1.46, "HISS": 1.68, "HSE06, relaxed": 1.44}, "prefactor_from_r²SCAN's_lowest_site_THz": {"100 °C": 26000.0, "200 °C": 4900.0, "300 °C": 2100.0, "400 °C": 1300.0}, "share_of_the_network's_resistance_in_r²SCAN": {"100 °C": "12%", "400 °C": "14%"}, "sets_the_barrier_in": ["r²SCAN"]}, {"step": "the proton moves to another O", "top": "a saddle", "sites": ["In3Zn", "In3"], "H_moves_Å": 2.1, "film's_change": {"furthest_move": "O by 0.64 Å", "move_over_0.5_Å": "1 O and 1 Zn", "bonds_made": "1 Zn–O"}, "hydrogen": [{"nearest_O_Å": 1.185, "next_O_Å": 1.3, "between_those_O_Å": 2.42, "nearest_O's_metals": "In at 2.17 Å (6 O), In at 2.19 Å (5 O), In at 2.26 Å (6 O)", "Bader_charge_e": 0.61}], "atoms_within_3.5_Å_of_the_moving_H_xyz": "H 0.00 0.00 0.00; O 0.33 -0.39 1.07; O -0.76 0.67 -0.82; In -1.66 0.51 1.24; In 2.45 -0.61 0.66; O 2.34 1.32 -0.47; In 0.35 2.02 -2.16; In -1.88 -0.32 -2.38; O -2.40 -1.78 -1.01; O -1.25 2.36 1.95; O 2.04 -2.64 -0.01; In 0.28 -1.54 3.01", "imaginary_wavenumber_cm⁻¹": 1020, "over_the_lowest_site_eV": {"r²SCAN": 1.15, "HSE06": 1.28, "DD-PBE0": 1.3, "HISS": 1.43, "HSE06, relaxed": 1.28}, "prefactor_from_r²SCAN's_lowest_site_THz": {"100 °C": 1600.0, "200 °C": 540.0, "300 °C": 290.0, "400 °C": 200.0}, "share_of_the_network's_resistance_in_r²SCAN": {"100 °C": "6%", "400 °C": "12%"}}, {"step": "the proton turns on its O", "top": "a saddle", "sites": ["InZn2"], "H_moves_Å": 2.71, "film's_change": {"furthest_move": "O by 0.81 Å", "move_over_0.5_Å": "1 O"}, "hydrogen": [{"nearest_O_Å": 0.972, "next_O_Å": 2.54, "between_those_O_Å": 3.1, "nearest_O's_metals": "Zn at 1.91 Å (4 O), Zn at 2.08 Å (4 O), In at 2.44 Å (6 O)", "Bader_charge_e": 0.57}], "atoms_within_3.5_Å_of_the_moving_H_xyz": "H 0.00 0.00 0.00; O 0.08 0.40 -0.88; Zn -0.41 2.06 0.28; Zn 0.58 -1.31 -1.57; O 0.40 1.53 1.99; O 2.44 -0.70 0.88; O 0.22 -2.69 -0.07; Zn -1.06 -2.27 1.42; O -2.57 -1.21 0.61; In 1.64 -0.12 2.72; O 0.01 -1.42 2.93; O -2.05 2.34 1.17; In -0.40 1.80 -2.83; O -0.27 3.24 -1.25", "imaginary_wavenumber_cm⁻¹": 516, "over_the_lowest_site_eV": {"r²SCAN": 1.31, "HSE06": 1.35, "DD-PBE0": 1.35, "HISS": 1.34, "HSE06, relaxed": 1.36}, "prefactor_from_r²SCAN's_lowest_site_THz": {"100 °C": 70.0, "200 °C": 69.0, "300 °C": 71.0, "400 °C": 74.0}, "share_of_the_network's_resistance_in_r²SCAN": {"100 °C": "0%", "400 °C": "3%"}, "sets_the_barrier_in": ["HSE06", "DD-PBE0", "HISS", "HSE06, relaxed"]}], "long-range_barrier_eV": {"r²SCAN": 1.27, "HSE06": 1.35, "DD-PBE0": 1.35, "HISS": 1.34, "HSE06, relaxed": 1.36}, "its_range_across_methods": {"eV": 0.09, "percent_of_their_mean": 7}, "that_barrier_plus_the_lowest_site's_formation_energy_eV": {"r²SCAN": -0.08, "HSE06": 0.16, "DD-PBE0": 0.49, "HISS": 0.5, "HSE06, relaxed": 0.2}, "level_(+1/−1)_between_the_lowest_forms,_with_H⁻_alone_at_−1,_from_the_conduction_edge_eV": {"r²SCAN": 1.12, "HSE06": 1.0, "DD-PBE0": 0.66, "HISS": 0.65, "HSE06, relaxed": 0.96}, "that_level_with_the_lower_of_H⁻_and_a_hydroxyl_beside_two_trapped_electrons_eV": {"r²SCAN": 0.73, "HSE06": 0.56, "DD-PBE0": 0.22, "HISS": 0.22, "HSE06, relaxed": 0.52}, "methods_agree_on_that_one's_sign": true, "diffusivity": {"100 °C": {"log10_of_D_in_cm²/s": {"r²SCAN": -15.9, "HSE06": -17.3, "DD-PBE0": -17.6, "HISS": -18.5, "HSE06, relaxed": -17.3}, "range_in_decades": 2.6, "log10_of_D_at_the_edge": "the same", "proton's_over_deuteron's_in_r²SCAN": 2.3}, "200 °C": {"log10_of_D_in_cm²/s": {"r²SCAN": -12.9, "HSE06": -13.9, "DD-PBE0": -14.1, "HISS": -14.8, "HSE06, relaxed": -13.9}, "range_in_decades": 1.9, "log10_of_D_at_the_edge": "the same", "proton's_over_deuteron's_in_r²SCAN": 1.9}, "300 °C": {"log10_of_D_in_cm²/s": {"r²SCAN": -10.9, "HSE06": -11.7, "DD-PBE0": -11.8, "HISS": -12.3, "HSE06, relaxed": -11.7}, "range_in_decades": 1.4, "log10_of_D_at_the_edge": "the same", "proton's_over_deuteron's_in_r²SCAN": 1.7}, "400 °C": {"log10_of_D_in_cm²/s": {"r²SCAN": -9.5, "HSE06": -10.1, "DD-PBE0": -10.2, "HISS": -10.6, "HSE06, relaxed": -10.1}, "range_in_decades": 1.1, "log10_of_D_at_the_edge": "the same", "proton's_over_deuteron's_in_r²SCAN": 1.6}}, "Arrhenius_fit_of_D": {"activation_energy_eV": {"r²SCAN": 1.06, "HSE06": 1.21, "DD-PBE0": 1.23, "HISS": 1.31, "HSE06, relaxed": 1.21}, "log10_of_D0_in_cm²/s": {"r²SCAN": -1.6, "HSE06": -1.1, "DD-PBE0": -0.9, "HISS": -0.8, "HSE06, relaxed": -1.1}}, "notes": ["The defect was undone at 70 minima of charge +1, and the film gained under 0.05 eV at each."], "run_times": ["rough r²SCAN relaxations of a search, in our DFT code, 72 runs (168 atoms): 50 to 231 s each on 4 vCPUs (AMD EPYC, Intel Xeon).", "rough r²SCAN searches for saddles, from guesses or nudged elastic bands, with their descents, in our DFT code, 120 runs (169 atoms): 810 to 4,286 s each on 4 vCPUs (AMD EPYC, Intel Xeon).", "rough r²SCAN searches for saddles, from guesses or nudged elastic bands, with their descents, in our DFT code, 5 runs (169 atoms): 222 to 692 s each on 8 vCPUs (AMD EPYC, Intel Xeon).", "rough r²SCAN relaxations of a search, in our DFT code, 4 runs (168 atoms): 24 to 61 s each on 8 vCPUs (AMD EPYC, Intel Xeon).", "r²SCAN relaxation and single point, in our DFT code, 6 runs (169 atoms): 13 to 18 s each on one H200.", "single points in HSE06, DD-PBE0, HISS, with the search for lower states, in our DFT code, 13 runs (169 atoms): 38 to 63 s each on one H200.", "HSE06 relaxation and single point, in our DFT code, 6 runs (169 atoms): 22 to 30 s each on one H200.", "the whole cell's rough r²SCAN force constants, by finite differences, in our DFT code, 13 runs (169 atoms): 125 to 207 s each on one H200.", "r²SCAN saddle search and single point, in our DFT code, 7 runs (169 atoms): 15 to 29 s each on one H200.", "HSE06 saddle search and single point, in our DFT code, 7 runs (169 atoms): 29 to 38 s each on one H200.", "the molecule H₂ in each method, in our DFT code (2 atoms): 46 s on one H200.", "r²SCAN saddle search and single point, in our DFT code, 4 runs (169 atoms): 218 to 355 s each on 8 vCPUs (AMD EPYC, Intel Xeon).", "single points in HSE06, DD-PBE0, HISS, with the search for lower states, in our DFT code, 4 runs (169 atoms): 45 to 54 s each on one H100.", "HSE06 saddle search and single point, in our DFT code, 4 runs (169 atoms): 32 to 49 s each on one H100.", "the whole cell's rough r²SCAN force constants, by finite differences, in our DFT code, 4 runs (169 atoms): 142 to 240 s each on one H100."]}